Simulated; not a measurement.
{"formula": "HfNi4P2", "space_group": "P4_2/mnm", "property": "Raman spectrum", "method": {"name": "harmonic modes at Γ, from force constants by perturbation theory in r²SCAN", "program": "The DFT code, with our own scripts for the modes and their symmetries", "known_error": "In our tests on 8 metals, half of 23 measured Raman lines were met within 2.1%, but three were 13 to 15% off."}, "notes": ["Only a few kinds of bond are examined in naming a mode's motion, so it may also stretch others.", "The lines' areas aren't calculated.", "The k-points can move a metal's low modes far: in our tests a denser mesh raised one by half in one metal, and made a large imaginary one real in another.", "The values leave out spin–orbit coupling."], "caution": "Some of these results are doubtful; see the notes after them.", "values": {"lines_allowed_by_symmetry": 12, "strongest_line_cm-1": null, "strongest_line_percent_of_area": null, "strongest_line_efficiency_1e-9_per_cm_per_sr": null, "total_efficiency_1e-9_per_cm_per_sr": null, "lines": [{"frequency_cm-1": 133, "symmetry": "A1g", "kinetic_energy_and_motion": "Ni 88%"}, {"frequency_cm-1": 135, "symmetry": "B1g", "kinetic_energy_and_motion": "Ni 84%, P 16%"}, {"frequency_cm-1": 159, "symmetry": "B1g", "kinetic_energy_and_motion": "Ni 87%"}, {"frequency_cm-1": 163, "symmetry": "Eg", "kinetic_energy_and_motion": "Ni 80%, P 20%"}, {"frequency_cm-1": 181, "symmetry": "B2g", "kinetic_energy_and_motion": "Ni 85%, P 15%"}, {"frequency_cm-1": 197, "symmetry": "Eg", "kinetic_energy_and_motion": "Ni 100%"}, {"frequency_cm-1": 277, "symmetry": "A1g", "kinetic_energy_and_motion": "Ni 54%, P 46%"}, {"frequency_cm-1": 300, "symmetry": "B2g", "kinetic_energy_and_motion": "Ni 99%"}, {"frequency_cm-1": 312, "symmetry": "B2g", "kinetic_energy_and_motion": "P 84%, Ni 16%"}, {"frequency_cm-1": 335, "symmetry": "A1g", "kinetic_energy_and_motion": "Ni 58%, P 42%; stretches Ni–P"}, {"frequency_cm-1": 381, "symmetry": "Eg", "kinetic_energy_and_motion": "P 80%, Ni 20%; stretches Ni–P"}, {"frequency_cm-1": 390, "symmetry": "B1g", "kinetic_energy_and_motion": "P 71%, Ni 29%; stretches Ni–P"}], "optical_modes_by_where_symmetry_allows_them": {"Raman": "3A1g + 3B1g + 3B2g + 3Eg", "infrared": "2A2u + 7Eu", "neither Raman nor infrared": "A1u + 3A2g + 3B1u + B2u"}}, "structure": {"cell": {"a": 6.874, "c": 3.53}, "sites": [["Hf", "2a", 0, 0, 0], ["Ni", "8i", 0.1672, 0.5833, 0], ["P", "4f", 0.2805, 0.2805, 0]], "relaxed_in": "r²SCAN", "starting_structure": "a calculated one from the Materials Project"}, "ground_state": {"method": "r²SCAN", "program": "dft", "energy_above_hull_meV_per_atom": 0, "magnetic_order": "none"}, "notes_on_the_results": {"notes": ["In r²SCAN the crystal has no gap, so any laser would be in resonance.", "A separate calculation of its harmonic spectrum, by frozen waves, found no imaginary mode at its own wavevectors."]}, "run_times": {"this_property": ["r²SCAN DFPT Γ-point phonons with their ground state (14 atoms, 504 k-points): 29 min on 16 vCPUs (AMD EPYC)."]}}